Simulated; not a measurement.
{"title": "The resistivity that dilute C adds to ZrSi", "method": "Plane-wave PAW DFT in our DFT code, at 570 eV with a Fermi–Dirac smearing of 0.1 eV. In a small cell of 64 sites, r²SCAN relaxed each defect from one or more shaken starts with no symmetry, and the lowest end was searched for lower electronic and magnetic states in each functional but LAK, which is run without spin, and only where r²SCAN finds no moment. A moment that gains under 0.01 eV is dropped. That form, and up to two within 0.2 eV of it, were then relaxed with their symmetry held in a large cell of 192 sites at the crystal's own lattice, which chose between them. The resistivity is that of a lone defect in the infinite metal, to all orders in the large cell's self-consistent potential (on 3×3×3 k-points), and is averaged over its equivalent sites and orientations. One at.% is one defect for each 100 of the crystal's atoms. At the Zr site, a separate search in that small cell began with the guest in holes beside the empty site, or in the place of an unlike neighbour that had moved onto it. A few of its lowest new ends were further starts, and were ranked in the large cell too. One is taken if it's lower by about 0.02 eV or more. PBEsol, RPBE and LAK take the same structure, scaled to their own volume of the crystal. It's the cold, dilute limit, with no phonons, clusters or Kondo effect, and with no spin–orbit coupling unless that is named.", "our tests": "In our r²SCAN tests on about ten symmetric defects in six good metals, a denser mesh or a smearing of 0.04 eV changed the resistivity by at most 2%, and a cell of half the size by at most 4% (or 5% for one very weak scatterer). On 28 impurities' places, about twice as many fresh starts of the same kinds found nothing lower by more than about 0.01 eV, but other kinds of start often did. The functionals' spread is no bound on the error. Every guest between the sites also had a separate search, which began with it in a host atom's place. That found a lower form for about one in twelve, all in compounds, and their records give that form or tell of it. About half of all the guests between the sites also had a wider search in VASP, which led to a form lower than ours for about 4% of them, so some of the rest probably have one too. Where H, B, C, N, O, F, P, S, Cl or Ar stands for a host atom, it was also searched from farther off that site. That found a lower form or pair at about one site in five, as their records say. Other guests had that search only in a few roomy hosts. About 600 of the searched sites also had a wider search in VASP, which led to a still lower form or pair at about 4% of them, so some of the rest probably have one too.", "lab check": "This method passed its lab check on elemental metals. The main method differed from the measured residual resistivities of 67 solutes and vacancies, in 12 elemental metals, by 30% on average, where our limit for passing is 35%. The 6 vacancies were off by a factor of 1.6 on average (5 too high), and the 12 solutes in cobalt by a factor of 1.6 on average (11 too low). The worst was a magnetic solute, too low by a factor of 4.9 in r²SCAN, but within a quarter in three other functionals. The main method differed from 6 less certain values, among them Ru's only two, by a factor of 2.3 on average. We found no measurement for Rh, Ir or a compound.", "host": {"formula": "ZrSi", "structure": "CrB type", "space group": "Cmcm (63)", "a, b and c in r²SCAN, Å": [3.769, 9.945, 3.76]}, "defects": [{"defect": "C between the sites", "the added resistivity in the dilute limit, in µΩ·cm per at.%, as a mean over directions": {"r²SCAN": 45.2, "PBEsol": 42.3, "RPBE": 44.7, "LAK": 48.1}, "the methods' range, as % of their mean": 13, "that resistivity along each axis, in r²SCAN": {"a": 53.2, "b": 52.4, "c": 30.0}, "that resistivity from the small cell, in r²SCAN": {"relaxed": 44.9}, "the relaxed defect, in r²SCAN": {"nearest atoms' distances from it, Å (and those of their sites in the perfect crystal)": ["2 Si at 2.09 (2.20)", "2 Zr at 2.14 (1.95)", "2 Zr at 2.40 (2.47)"], "largest move of a host atom, Å": 0.21, "swelling of the crystal at a fixed number of sites, Å³, from the stress": 7.1, "Bader charge, e": -2.12, "host atoms' median Bader charges, e": {"Zr": 1.33, "Si": -1.33}}, "search": {"starts": 7, "of which ended in this form": 3, "next lowest ends, in r²SCAN": [{"eV higher, in the large cell": 0.21, "nearest atoms": {"Si": 2, "Zr": 2}, "shortest distance, Å": 1.97}, {"eV higher, in the small cell": 2.03, "nearest atoms": {"Si": 3, "Zr": 1}, "shortest distance, Å": 1.75}]}}, {"defect": "C bound to a vacancy on the Zr site", "the added resistivity in the dilute limit, in µΩ·cm per at.%, as a mean over directions": {"r²SCAN": 83.5, "PBEsol": 78.5, "RPBE": 82.0, "LAK": 85.5}, "the methods' range, as % of their mean": 8, "that resistivity along each axis, in r²SCAN": {"a": 101.0, "b": 87.1, "c": 62.6}, "that resistivity from the small cell, in r²SCAN": {"relaxed": 86.3, "with the host's atoms left on their sites": 80.5}, "the relaxed defect, in r²SCAN": {"nearest atoms' distances from it, Å (and those of their sites in the perfect crystal)": ["2 Si at 1.97 (2.23)", "1 Zr at 2.23 (2.10)", "2 Zr at 2.34 (2.45)"], "largest move of a host atom, Å": 0.33, "distance from the site's middle, Å": 1.81, "swelling of the crystal at a fixed number of sites, Å³, from the stress": -0.1, "Bader charge, e": -2.15, "host atoms' median Bader charges, e": {"Zr": 1.33, "Si": -1.33}}, "search": {"starts": 8, "of which ended in this form": 1, "next lowest ends, in r²SCAN": [{"eV higher, in the large cell": 0.08, "nearest atoms": {"Si": 2, "Zr": 1}, "shortest distance, Å": 1.89}, {"eV higher, in the small cell": 0.31, "nearest atoms": {"Si": 3}, "shortest distance, Å": 1.87}, {"eV higher, in the small cell": 0.87, "nearest atoms": {"Si": 1}, "shortest distance, Å": 1.79}]}}, {"defect": "C on the Si site", "the added resistivity in the dilute limit, in µΩ·cm per at.%, as a mean over directions": {"r²SCAN": 7.44, "PBEsol": 6.77, "RPBE": 7.2, "LAK": 7.95}, "the methods' range, as % of their mean": 16, "that resistivity along each axis, in r²SCAN": {"a": 8.46, "b": 7.34, "c": 6.53}, "that resistivity from the small cell, in r²SCAN": {"relaxed": 7.66, "with the host's atoms left on their sites": 4.97}, "the relaxed defect, in r²SCAN": {"nearest atoms' distances from it, Å (and those of their sites in the perfect crystal)": ["1 Si at 2.27 (2.42)", "2 Zr at 2.44 (2.55)", "1 Zr at 2.47 (2.55)", "2 Zr at 2.71 (2.86)", "1 Si at 2.75 (2.75)"], "largest move of a host atom, Å": 0.16, "distance from the site's middle, Å": 0.31, "swelling of the crystal at a fixed number of sites, Å³, from the stress": -9.5, "Bader charge, e": -1.75, "host atoms' median Bader charges, e": {"Zr": 1.33, "Si": -1.33}}, "search": {"starts": 7, "of which ended in this form": 7}}], "where it sits": {"about": "Each place's energy over the lowest one's, in eV, with any host atom that it replaces returned to the crystal. Vibrations are left out, and this doesn't say how much dissolves. The energies depend on the host's chemical potentials, and are given at the two outer bounds, where one of its own point defects costs nothing. A compound that forms a second phase first can stop an eV or more short of either. A functional is left out if those defects lack it, or if in it they would form by themselves. A place that is lowest at both bounds is lowest at any composition, and otherwise these don't settle it.", "at the bound that is rich in Zr": {"between the sites": {"r²SCAN": 2.02, "PBEsol": 2.12, "RPBE": 1.81}, "bound to a vacancy on the Zr site": {"r²SCAN": 6.21, "PBEsol": 6.61, "RPBE": 5.68}, "on the Si site": {"r²SCAN": 0.0, "PBEsol": 0.0, "RPBE": 0.0}}, "at the bound that is rich in Si": {"between the sites": {"r²SCAN": 0.0, "PBEsol": 0.0, "RPBE": 0.0}, "bound to a vacancy on the Zr site": {"r²SCAN": 0.31, "PBEsol": 0.6, "RPBE": 0.36}, "on the Si site": {"r²SCAN": 1.88, "PBEsol": 1.76, "RPBE": 1.7}}, "halfway between those": {"between the sites": {"r²SCAN": 0.07, "PBEsol": 0.18, "RPBE": 0.05}, "bound to a vacancy on the Zr site": {"r²SCAN": 2.32, "PBEsol": 2.72, "RPBE": 2.17}, "on the Si site": {"r²SCAN": 0.0, "PBEsol": 0.0, "RPBE": 0.0}}}, "series": ["The resistivity of C between the sites in conductors for wiring", "The resistivity of foreign atoms between the sites of ZrSi", "The resistivity of C in place of an atom in conductors for wiring", "The resistivity of foreign atoms on the Zr site of ZrSi", "The resistivity of foreign atoms on the Si site of ZrSi"], "structures, in r²SCAN": {"crystal": {"primitive vectors, Å": [[0.0, 0.0, -3.7602], [-3.7694, 0.0, 0.0], [-1.8847, 4.9725, 0.0]], "atoms, Å": ["Zr -1.8847 3.5296 -0.9401", "Zr -3.7694 1.4429 -2.8202", "Si -1.8847 0.7749 -0.9401", "Si -3.7694 4.1976 -2.8202"], "supercell, in primitive vectors": [[0, -4, 0], [3, 1, 2], [-3, 1, 2]]}, "C between the sites": {"place in the crystal, Å": [-3.769, 3.046, -0.94], "nearest atoms, from there": ["C 0 0 0", "Si 0 1.141 -1.747", "Si 0 1.141 1.747", "Zr -2.09 0.463 0", "Zr 2.09 0.463 0", "Zr 0 -1.597 -1.786", "Zr 0 -1.597 1.786", "Si 0 2.851 0", "Si -1.977 -2.349 0", "Si 1.977 -2.349 0", "Zr -1.88 0.498 -3.719", "Zr 1.88 0.498 -3.719", "Zr -1.88 0.498 3.719", "Zr 1.88 0.498 3.719", "Zr 1.895 3.337 1.861", "Zr -1.895 3.337 1.861", "Zr 1.895 3.337 -1.861", "Zr -1.895 3.337 -1.861", "Si -3.845 1.165 -1.918", "Si 3.845 1.165 -1.918", "Si -3.845 1.165 1.918", "Si 3.845 1.165 1.918", "Zr 0 -4.48 0", "Zr -3.793 -1.603 -1.887", "Zr 3.793 -1.603 -1.887", "Zr -3.793 -1.603 1.887", "Zr 3.793 -1.603 1.887"]}, "C bound to a vacancy on the Zr site": {"place of the site that lost its atom, Å": [-1.885, 3.53, -0.94], "nearest atoms, from there": ["C -1.734 -0.517 0", "Si -1.687 0.603 -1.622", "Si -1.687 0.603 1.622", "Si 1.805 0.643 -1.817", "Si 1.805 0.643 1.817", "Si 0.102 -2.777 0", "Si 1.877 2.215 0", "Si -1.864 2.38 0", "Zr -1.874 -2.067 -1.75", "Zr -1.874 -2.067 1.75", "Zr 1.915 -2.105 -1.884", "Zr 1.915 -2.105 1.884", "Zr 0.006 2.885 1.878", "Zr 0.006 2.885 -1.878", "Zr -0.009 0.021 -3.738", "Zr -0.009 0.021 3.738", "Zr 3.79 0.002 0", "Zr -3.903 0.013 0", "Si -0.008 -2.733 -3.725", "Si -0.008 -2.733 3.725", "Si 3.78 -2.745 0", "Si 0.024 -4.328 1.862", "Si 0.024 -4.328 -1.862", "Si -1.889 2.197 3.735", "Si -1.889 2.197 -3.735", "Si 1.899 2.196 3.739", "Si 1.899 2.196 -3.739", "Si -3.857 -2.817 0"]}, "C on the Si site": {"place in the crystal, Å": [-1.885, 0.775, -0.94], "nearest atoms, from there": ["C 0 0.213 -0.227", "Si 0 -1.444 -1.782", "Si 0 -1.56 1.876", "Zr 1.787 0.625 1.763", "Zr -1.787 0.625 1.763", "Zr 1.81 0.666 -1.805", "Zr -1.81 0.666 -1.805", "Zr 0 2.672 -0.017", "Zr 1.876 -2.196 0.014", "Zr -1.876 -2.196 0.014", "Si 0 -0.02 3.735", "Si 0 0.008 -3.757", "Si -3.772 0 -0.003", "Si 3.772 0 -0.003", "Si 1.871 3.397 1.866", "Si -1.871 3.397 1.866", "Si 1.876 3.416 -1.88", "Si -1.876 3.416 -1.88", "Si -3.764 -1.548 -1.871", "Si 3.764 -1.548 -1.871", "Si -3.765 -1.553 1.877", "Si 3.765 -1.553 1.877", "Zr 0 2.739 3.747", "Zr 0 -4.266 -1.868", "Zr -3.764 2.745 -0.007", "Zr 3.764 2.745 -0.007", "Zr 0 2.757 -3.761"]}}, "run_times": ["r²SCAN relaxation of the perfect crystal in our DFT code (4 atoms): 30 s on 8 vCPUs (AMD EPYC).", "r²SCAN relaxations from several starts, without symmetry, in our DFT code, 4 runs (64 to 65 atoms): 291 to 2,544 s each on 16 vCPUs (AMD EPYC, Intel Xeon, Intel Xeon Platinum 8488C).", "r²SCAN relaxation in our DFT code, 5 runs (192 to 193 atoms): 242 to 746 s each on 16 vCPUs (AMD EPYC, AMD EPYC 9R45, Intel Xeon 6975P-C).", "r²SCAN search for lower electronic states in our DFT code, 3 runs (64 to 65 atoms): 249 to 894 s each on 16 vCPUs (AMD EPYC, Intel Xeon).", "PBEsol stresses of the perfect crystal, for its volume, in our DFT code (4 atoms): 48 s on 8 vCPUs (AMD EPYC).", "PBEsol search for lower electronic states in our DFT code, 3 runs (64 to 65 atoms): 165 to 389 s each on 16 vCPUs (AMD EPYC, AMD EPYC 9755, Intel Xeon 6975P-C).", "RPBE stresses of the perfect crystal, for its volume, in our DFT code (4 atoms): 43 s on 8 vCPUs (AMD EPYC).", "RPBE search for lower electronic states in our DFT code, 3 runs (64 to 65 atoms): 306 to 380 s each on 16 vCPUs (AMD EPYC 9755, Intel Xeon 6975P-C).", "r²SCAN residual resistivity in our DFT code, 8 runs (64 to 193 atoms): 118 to 750 s each on 16 vCPUs (AMD EPYC, Intel Xeon, Intel Xeon 6975P-C).", "PBEsol residual resistivity in our DFT code, 3 runs (192 to 193 atoms): 330 to 526 s each on 16 vCPUs (AMD EPYC, Intel Xeon 6975P-C).", "RPBE residual resistivity in our DFT code, 3 runs (192 to 193 atoms): 299 to 490 s each on 16 vCPUs (AMD EPYC, Intel Xeon).", "LAK stresses of the perfect crystal, for its volume, in our DFT code (4 atoms): 58 s on 8 vCPUs (Intel Xeon).", "LAK residual resistivity in our DFT code, 3 runs (192 to 193 atoms): 381 to 688 s each on 16 vCPUs (AMD EPYC, Intel Xeon).", "r²SCAN single point on the perfect supercell in our DFT code, 2 runs (64 to 192 atoms): 29 to 77 s each on 16 vCPUs (AMD EPYC, Intel Xeon 6975P-C).", "PBEsol single point on the perfect supercell in our DFT code (192 atoms): 50 s on 16 vCPUs (Intel Xeon 6975P-C).", "RPBE single point on the perfect supercell in our DFT code (192 atoms): 84 s on 16 vCPUs (Intel Xeon).", "r²SCAN stresses of the perfect crystal, for its volume, in our DFT code (4 atoms): 56 s on 8 vCPUs (Intel Xeon)."]}